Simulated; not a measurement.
{"formula": "BaGa2Si2O8", "space_group": "C2/c", "property": "relaxed structure and ground state", "method": {"name": "PBEsol", "program": "dft", "in_general": "The crystal is relaxed with density functional theory in a plane-wave PAW code, using PBEsol, a GGA functional, with spin. DFT starts from a learned potential's guess (PET-MAD or PET-OMat) where that lies near the starting structure, and from the starting structure too where the guess goes far. A few collinear magnetic orders are tried wherever a moment survives, and the relaxation keeps the starting symmetry unless such an order lowers it. All this is at 0 K, for perfectly ordered crystals, without zero-point energy, spin–orbit coupling, a Hubbard U or long-range dispersion forces."}, "structure": {"cell": {"a": 13.488, "b": 13.245, "c": 8.729, "beta": 100.8}, "sites": [["Ba", "8f", 0.1862, 0.2507, 0.2129], ["Ga", "8f", 0.0764, 0.1243, 0.5325], ["Ga", "8f", 0.1299, 0.4333, 0.8852], ["Si", "8f", 0.0771, 0.3618, 0.5187], ["Si", "8f", 0.1443, 0.072, 0.9043], ["O", "8f", 0.0449, 0.3672, 0.9932], ["O", "8f", 0.0607, 0.1195, 0.9983], ["O", "8f", 0.1075, 0.2494, 0.4633], ["O", "8f", 0.1168, 0.4311, 0.3872], ["O", "8f", 0.135, 0.05, 0.3968], ["O", "8f", 0.1391, 0.3813, 0.6949], ["O", "8f", 0.1438, 0.1211, 0.7333], ["O", "8f", 0.2502, 0.1182, 0.0045]], "relaxed_in": "PBEsol", "starting_structure": "a measured one from the Crystallography Open Database", "before_relaxation": {"space_group": "C2/c", "cell": {"a": 13.468, "b": 13.212, "c": 8.726, "beta": 100.88}, "sites": [["Ba", "8f", 0.1848, 0.2497, 0.2153], ["Ga", "8f", 0.0763, 0.1245, 0.5335], ["Ga", "8f", 0.1311, 0.4343, 0.8858], ["Si", "8f", 0.0763, 0.3628, 0.5206], ["Si", "8f", 0.144, 0.0694, 0.9024], ["O", "8f", 0.0448, 0.3687, 0.9911], ["O", "8f", 0.0597, 0.1175, 0.9943], ["O", "8f", 0.1061, 0.2502, 0.4688], ["O", "8f", 0.1159, 0.4308, 0.3897], ["O", "8f", 0.1349, 0.0521, 0.398], ["O", "8f", 0.1383, 0.3838, 0.6954], ["O", "8f", 0.1434, 0.1179, 0.7317], ["O", "8f", 0.2499, 0.1159, 0.0041]]}}, "values": {"volume_Å3_per_atom": 14.73, "density_g_per_cm3": 4.0, "formation_energy_eV_per_atom": -2.602, "band_gap_eV": 4.09, "least_direct_gap_eV": 4.12, "magnetic_order": "none"}, "measured": ["Measured at an unlisted temperature: a = 13.468 Å, b = 13.212 Å, c = 8.726 Å and β = 100.88° (Kroll et al., Acta Crystallographica B 34, 359, 1978; COD 2106371). The relaxed volume is 0.5% larger. In the measured cell, the relaxed fractional coordinates put every atom within 0.06 Å of its measured place."], "notes_on_the_results": {"notes": ["Relaxed BaGa₂Si₂O₈: space group C2/c, 52 atoms in the primitive cell, 14.73 Å³ per atom, 4.00 g/cm³", "Neighbours: Ba has 9 O at 2.60 to 3.25 Å [1 more O at 3.58 Å]. Ga1 and Ga2 have 4 O at 1.80 to 1.85 Å [GaO₄, with angles of 97 to 117°]. Si1 and Si2 have 4 O at 1.62 to 1.65 Å [SiO₄ tetrahedron, angles 100 to 116°]. O1, O2, O3 and O7 have 1 Si at 1.63 to 1.64 Å, 1 Ga at 1.82 to 1.84 Å (Si–O–Ga 129 to 144°) and 1 Ba at 2.60 to 2.88 Å. O4, O5 and O6 have 1 Si at 1.62 to 1.64 Å, 1 Ga at 1.80 to 1.83 Å (Si–O–Ga 123 to 144°) and 1 Ba at 2.92 to 3.25 Å. O8 has 1 Si at 1.65 Å, 1 Ga at 1.85 Å (Si–O–Ga 137°) and 2 Ba at 2.78 and 2.82 Å. The shortest Ga–Si distance is 3.04 Å, Ba–Si 3.55 Å, Ba–Ga 3.69 Å and Ga–Ga 3.84 Å.", "Formation energy: −2.602 eV per atom, from bcc Ba (space group Im-3m), α-Ga (space group Cmce), Si (space group Fd-3m) and O₂ molecules.", "Magnetism: no moments survive from a start with parallel spins.", "Band gap (PBEsol): 4.09 eV, indirect, from the zone-boundary point k = (1, 0, 0) to Γ. The least direct gap is 4.12 eV, at Γ. Here k is in the reciprocal axes of the conventional cell."]}, "run_times": {"this_calculation": ["The learned potential PET-MAD, first guess at the structure, which DFT may not use (52 atoms): 23 s on 4 vCPUs (AMD EPYC).", "PBEsol single point, 2 runs (52 atoms): 21 s (60 k-points) and 22 s (18 k-points, spin-polarised) on 16 vCPUs (Intel Xeon).", "PBEsol relaxation (52 atoms, 18 k-points, 6 steps): 20 s on 16 vCPUs (AMD EPYC).", "PBEsol single point with band energies, 2 runs (52 atoms, 18 k-points): 12 s (bands at 19 k-points) and 48 s (bands at 58 k-points) on 16 vCPUs.", "Together these used 34 vCPU-minutes."]}}